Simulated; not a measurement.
{"formula": "CaCuN", "space_group": "P4_2/mmc", "property": "point defect", "of": {"defect": "La on Ca's site"}, "method": {"name": "HSE06 supercell at one k-point, with the atoms held where r²SCAN left them after a search in PBEsol, and corrected for its size", "program": "VASP 6.6.1, with our DFT code for the band gap and the permittivities, and pydefect 0.10.1 for the correction"}, "notes": ["Charges from +1 to −1 were calculated, in a supercell of 48 atoms whose images lie 10.0 Å apart. There, at one mean-value k-point, away from Γ, VASP relaxed nine defect structures with PBEsol, and then, with r²SCAN, the best at each charge that the defect held. A relaxation stops, often at its first step in the second functional, once it is predicted to gain under 4 meV more in the first or 8 meV in the second, and that gain is counted. One that runs out of steps may have up to 50 meV left. The size correction (after Kumagai and Oba) uses a static permittivity of 12.2 to 17.6 by axis, from our DFT code's perturbation theory with r²SCAN. That functional gives this crystal a direct gap of only 0.51 eV, so the permittivity is a rough one, from a coarse k-mesh that avoids the points of high symmetry.", "Only the nearest neighbours are listed, so longer bonds may be left out.", "A shallow level's depth isn't the hybrid's own, since the model takes its mass and permittivity from the study in r²SCAN."], "caution": "Some of these results are doubtful; see the notes after them.", "values": {"host_band_gap_eV": 1.38, "stable_charges": [1, 0], "further_charges_may_be_stable": true, "transition_levels": [{"charges": "+1/0", "above_valence_band_eV": 1.37, "below_conduction_band_eV": 0.01, "kind": "shallow donor"}]}, "structure": {"cell": {"a": 3.667, "c": 6.755}, "sites": [["Ca", "2e", 0, 0, 0.25], ["Cu", "2b", 0.5, 0.5, 0], ["N", "2c", 0, 0.5, 0]], "relaxed_in": "r²SCAN", "starting_structure": "a calculated one from the Alexandria database"}, "ground_state": {"method": "r²SCAN", "program": "our DFT code", "energy_above_hull_meV_per_atom": 0, "magnetic_order": "none"}, "notes_on_the_results": {"notes": ["VASP then ran HSE06 on two of the defect's structures and on the perfect cell, with the atoms held. Those are the states that were stable in r²SCAN or might become so, with any other spin that lay lowest in PBEsol but that neither of the two could hold, and the hybrid hasn't tested any other charge. The valence-band top is the perfect cell's highest level, moved by r²SCAN's step from its k-point to the true top, and the gap of 1.4 eV is HSE06's by our DFT code.", "As the Fermi level rises through the gap, the defect's charge goes from +1 to 0. (+1/0) is shallow: no deeper state of its electron was found, and a hydrogen-like model with a calculated band mass of 0.25 free-electron masses binds it by roughly 0.014 eV. No negative state was found to be stable in the gap.", "Counting from the valence-band top, the study from r²SCAN's energies, in the same gap, has (+1/0) shallow, about 0.014 eV from the conduction-band bottom by a hydrogen-like model.", "At a charge of +1, it has 4 N at 2.48 Å, where Ca had 4 N at 2.49 Å.", "In HSE06 some of the charge is in a band at a charge of 0, so that state is left out.", "Where La has a partly filled d or f shell, its levels are less sure, since its structures and spins come from semilocal functionals, and a hybrid too can misplace such a shell. At a charge of −1 the extra electrons spread widely from each of the search's usual starting structures that settled in PBEsol, whose conduction band lies too low. So three distorted starting structures were relaxed again at a k-point where that band lies 0.10 eV higher. None gave a settled structure with those electrons localised in the gap. A DX centre isn't ruled out.", "These further numbers aren't settled. A state at a charge of 0 isn't counted, since some of the charge is in a band. If it is counted, then by HSE06's own states, at +1 and 0, (+1/0) lies 0.34 eV inside the conduction band. The energy of so spread an electron depends on the cell. At its one k-point, the perfect crystal's lowest empty level lies 0.82 eV above the conduction-band bottom, and the electron gains up to 0.18 eV by exchange with itself.", "The remaining notes are on the crystal's structure and ground state.", "In r²SCAN, a gap as narrow as this crystal's is often half the real one, or less."], "on_the_method": {"known_error": "Twenty donors' levels were 0.13 eV from measured ones on average, but the eight deeper than 0.1 eV were 0.3 off and the worst 1.2."}}, "run_times": {"this_property": ["Our DFT code, r²SCAN single point (6 atoms, 100 k-points): 5 s on 4 vCPUs (Intel Xeon).", "Our DFT code, HSE06 single point with band energies (6 atoms, 216 k-points, bands at 2 k-points): 54 s on 16 vCPUs (Intel Xeon).", "Our DFT code, r²SCAN single point with band energies (6 atoms, 216 k-points, bands at 4 k-points): 5 s on 4 vCPUs (Intel Xeon).", "Our DFT code, r²SCAN DFPT permittivity and Born charges with their ground state (6 atoms, 108 k-points): 2.1 min on 4 vCPUs (Intel Xeon).", "Our DFT code, r²SCAN DFPT Γ-point phonons with their ground state (6 atoms, 108 k-points): 4.4 min on 4 vCPUs (Intel Xeon).", "pydefect, finite-size charge corrections, 9 runs: 2 to 3 s each on 4 vCPUs (AMD EPYC), summing to 24 s.", "Its runs, timed or not, include those on the perfect crystal, and the semilocal search for the defect's structures."]}}